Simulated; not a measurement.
{"formula": "CH5N7O3", "space_group": "C2/c", "property": "Bader charges", "method": {"name": "r²SCAN+rVV10, with Bader's analysis of the density", "program": "our DFT code", "known_error": "In our tests on over 100 crystals, our DFT code's and VASP's mean charges of an element differed by 0.01 e in the median, and by about 0.3 e at most, in perchlorates, where our DFT code's match a calculation with all the electrons."}, "notes": ["Sites are numbered by element in the order of the structure's list, and are given only where an element's atoms differ by 0.05 e or more.", "A Bader charge is not an oxidation state: in a salt it's usually smaller, and in an alloy it also counts how the atoms share the space.", "Our own script averages the atoms' charges, and gives any maximum of the density on a bond between two like atoms of a non-metal or metalloid to those atoms.", "The remaining notes are on the crystal's structure and ground state.", "In a crystal of molecules, the gap in r²SCAN+rVV10 was typically 35 to 45% narrower than by G₀W₀ in our tests."], "values": {"mean_charges_e": {"C": 1.79, "H": 0.5, "O": -0.58, "N": -0.37}, "charges_of_unlike_sites_e": {"H1": 0.54, "H2": 0.5, "H3": 0.58, "H4": 0.47, "H5": 0.44, "O1": -0.56, "O2": -0.54, "O3": -0.63, "N1": 0.89, "N2": -1.32, "N3": -0.88, "N4": -0.5, "N5": -0.68, "N6": -0.04, "N7": -0.05}, "mean_basin_volumes_Å3": {"C": 4.5, "H": 2.7, "O": 15.5, "N": 11.7}}, "structure": {"cell": {"a": 17.405, "b": 5.068, "c": 14.17, "beta": 110.81}, "sites": [["C", "8f", 0.1288, 0.156, 0.245], ["H", "8f", 0.0408, 0.0519, 0.6336], ["H", "8f", 0.0712, 0.1768, 0.7565], ["H", "8f", 0.1294, 0.4164, 0.1232], ["H", "8f", 0.159, 0.1238, 0.4665], ["H", "8f", 0.2396, 0.0352, 0.9577], ["O", "8f", 0.0368, 0.2264, 0.9806], ["O", "8f", 0.0483, 0.4642, 0.8586], ["O", "8f", 0.13, 0.4696, 0.5134], ["N", "8f", 0.0707, 0.4057, 0.9491], ["N", "8f", 0.0759, 0.035, 0.7084], ["N", "8f", 0.1463, 0.367, 0.1996], ["N", "8f", 0.1792, 0.1813, 0.342], ["N", "8f", 0.18, 0.0167, 0.4194], ["N", "8f", 0.206, 0.5121, 0.2676], ["N", "8f", 0.2252, 0.4048, 0.3534]], "relaxed_in": "r²SCAN+rVV10", "starting_structure": "a measured one from the Crystallography Open Database"}, "ground_state": {"method": "r²SCAN+rVV10", "program": "our DFT code", "energy_above_hull_meV_per_atom": 483, "magnetic_order": "none"}, "notes_on_the_results": {"notes": ["The remaining notes are on the crystal's structure and ground state.", "Its volume ends 7% smaller than in the measured structure from which it began. The calculation leaves out thermal and zero-point expansion."]}, "run_times": {"this_property": ["Our DFT code, r²SCAN+rVV10 single point with Bader charges (64 atoms, 80 k-points): 67 s on 16 vCPUs (Intel Xeon)."]}}